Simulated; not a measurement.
{"formula": "Mg2RhCu3", "space_group": "R-3m", "property": "Bader charges", "method": {"name": "r²SCAN, with Bader's analysis of the density", "program": "our DFT code", "known_error": "In our tests on over 100 crystals, our DFT code's and VASP's mean charges of an element differed by 0.01 e in the median, and by about 0.3 e at most, in perchlorates, where our DFT code's match a calculation with all the electrons."}, "notes": ["A Bader charge is not an oxidation state: in a salt it's usually smaller, and in an alloy it also counts how the atoms share the space.", "Our own script averages the atoms' charges, and gives any maximum of the density on a bond between two like atoms of a non-metal or metalloid to those atoms.", "Electrons between the atoms, as in an electride, count as an atom's unless the density has a maximum there."], "structure": {"cell": {"a": 4.829, "c": 12.87}, "sites": [["Mg", "6c", 0, 0, 0.3732], ["Rh", "3a", 0, 0, 0], ["Cu", "9d", 0.5, 0, 0.5]], "relaxed_in": "r²SCAN", "starting_structure": "a calculated one from the Alexandria database"}, "values": {"mean_charges_e": {"Mg": 1.57, "Rh": -1.72, "Cu": -0.47}, "mean_basin_volumes_Å3": {"Mg": 6.2, "Rh": 25.8, "Cu": 16.2}}, "ground_state": {"method": "r²SCAN", "program": "our DFT code", "energy_above_hull_meV_per_atom": 14, "magnetic_order": "none"}, "run_times": {"this_property": ["Our DFT code, r²SCAN single point with Bader charges (6 atoms, 10×10×10 k-mesh): 19 s on 4 vCPUs (AMD EPYC)."]}}